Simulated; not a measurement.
{"formula": "Bi2MgTiO6", "space_group": "R3", "property": "spontaneous polarisation and its reversal", "method": {"name": "r²SCAN, by the Berry phase along a path from a relaxed non-polar structure, at 0 K", "program": "The DFT code, with our own scripts for that structure, the path, the branch and the barrier", "known_error": "In our tests on 22 ferroelectric phases, the polarisation at 0 K was typically 28% from the one measured at finite temperature and usually too high, by half or more in all five with barriers under 5 meV per atom. At worst it was 6.6 times the measured one in SrBi₂Ta₂O₉ and 3.5 times in Sn₂P₂S₆, or 1.9 and 2.3 times other published values, which we took up only after seeing those misses. No measurement tests the barrier or the field."}, "notes": ["The polarisation is the change from the reference, a non-polar structure halfway to the reversed crystal, on the one branch that the Berry phase follows over 6 points of a path from there to the crystal, which are interpolated and not relaxed. It is the charge that this route carries, and one that moves other atoms, or turns whole molecules, can give another size or the opposite sign.", "The reference was relaxed with its symmetry held, and is given with its own axes, origin and order of sites.", "The shifts of the crystal's sites run from the reference to the crystal, and are measured from the mean of the O atoms.", "The ideal field comes from the path's steepest slope of the energy against the polarisation, with the whole crystal turning over at once. Real crystals switch at far lower fields, by moving the walls between domains, if they don't break down first.", "References were sought only in the crystal's primitive cell. An antipolar order that needs a larger cell wasn't tried, and could lie far lower, even below the crystal.", "Where a cation has a lone pair, as Pb, Bi and Sn can, r²SCAN can greatly overstate the polar distortion, as it did in PbTiO₃ and Sn₂P₂S₆.", "The values leave out spin–orbit coupling.", "The remaining notes are on the crystal's structure and ground state.", "With spin–orbit coupling a gap in r²SCAN is usually too narrow, so it needn't be nearer the real one than the gap without."], "caution": "Some of these results are doubtful; see the notes after them.", "structure": {"cell": {"a": 5.589, "c": 13.98}, "sites": [["Bi", "3a", 0, 0, 0], ["Bi", "3a", 0, 0, 0.493], ["Mg", "3a", 0, 0, 0.7162], ["Ti", "3a", 0, 0, 0.2173], ["O", "9b", 0.1041, 0.3623, 0.7821], ["O", "9b", 0.1108, 0.7722, 0.2795]], "relaxed_in": "r²SCAN", "starting_structure": "a calculated one from the Materials Project"}, "values": {"spontaneous_polarisation_μC_per_cm2": 107, "switching_barrier_upper_bound_meV_per_atom": 59.1, "polar_well_depth_upper_bound_meV_per_atom": 37.3, "ideal_switching_field_upper_bound_MV_per_cm": 24.4, "its_components_along_the_axes_μC_per_cm2": {"c": 107}, "quanta_between_branches_μC_per_cm2": {"c": 178}, "shifts_along_the_polarisation_Å": {"Bi1": 0.4, "Bi2": 0.97, "Mg": 0.26, "Ti": 0.28, "O1": 0.11, "O2": -0.11}, "reference_band_gap_eV": 2.91, "reference_energy_above_the_crystal_meV_per_atom": 37.3, "reference_structure": {"space_group": "R-3", "cell": {"a": 5.656, "c": 13.401}, "sites": [["Bi", "6c", 0, 0, 0.2737], ["Mg", "3a", 0, 0, 0], ["Ti", "3b", 0, 0, 0.5], ["O", "18f", 0.0299, 0.4346, 0.2567]]}}, "ground_state": {"method": "r²SCAN", "program": "dft", "energy_above_hull_meV_per_atom": 14, "magnetic_order": "none"}, "notes_on_the_results": {"notes": ["The path has a hump, 51% of the way from the crystal to the reference. It may be far smaller or absent on a better path, and another route could be easier. Without the hump, the barrier would be the reference's own height.", "The path has a gap at every point that was calculated.", "Another reference, in space group R-3m, lies 124 meV per atom above the crystal. Its unrelaxed path's barrier is 167 meV per atom. It gives the same polarisation.", "The search went on to far references, which take a large shear, or a shift of over 1.2 Å for some atom or 0.56 Å as a root mean square, but any that DFT was given couldn't be relaxed, or changed too far as it relaxed.", "The remaining notes are on the crystal's structure and ground state.", "Without spin–orbit coupling, a wide gap in r²SCAN of an oxide of Bi is typically within about 10% of the measured edge of absorption."]}, "run_times": {"this_property": ["r²SCAN relaxation, 2 runs (10 atoms, 4×4×4 k-mesh): 11 s (8 steps) and 12 s (10 steps) on 4 vCPUs (AMD EPYC).", "r²SCAN relaxation, 6 runs (10 atoms): from 18 s (4×4×4 k-mesh, 17 steps) to 33 s (4×4×4 k-mesh, 26 steps) on 16 vCPUs (AMD EPYC), summing to 2.4 min.", "r²SCAN single point, 2 runs (10 atoms, 7×7×7 k-mesh): 10 to 13 s each on 4 vCPUs (AMD EPYC).", "r²SCAN single point (10 atoms, 810 k-points): 7 s on 16 vCPUs (AMD EPYC).", "r²SCAN single point with band energies, 4 runs (10 atoms, 4×4×4 k-mesh): from 6 s (bands at 9 k-points) to 12 s (bands at 90 k-points) on 4 vCPUs (AMD EPYC), summing to 37 s.", "r²SCAN single point with Berry-phase polarisation, 12 runs (10 atoms): from 9 s (5×5×5 k-mesh) to 15 s (6×6×6 k-mesh) on 4 vCPUs (AMD EPYC), summing to 2.4 min.", "The learned potential PET-OMat, screening of polarisation-switching paths (10 atoms, 2 paths): 11 s on 4 vCPUs (Intel Xeon).", "Together these used 56 vCPU-minutes."]}}